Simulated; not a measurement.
{"formula": "Ga6AlSn", "space_group": "P4/mmm", "property": "orbital make-up of the electronic states", "method": {"name": "r²SCAN, with Löwdin's projections of the states", "program": "our DFT code", "known_error": "In our tests on 61 crystals, our DFT code and VASP agreed within 0.05 eV on a centre and 1 point on a share nine times in ten, but another choice of orbitals often changes a share by 10 to 60% of itself, and typically moves a centre by 0.1 eV, or by 0.3 for an early metal's d and 0.7 for a metal's p."}, "notes": ["Our DFT code projects the states on free atoms' orbitals, made orthogonal by Löwdin's method, and our own script averages over energy, so counts and shares are approximate.", "A shell's centre is the mean energy of the middle 80% of its filled states, over all its element's atoms, and its marks are the means around their 10% and 90% points. Its count includes its share of the bonds, so a formally empty shell has one too.", "Energies are from the Fermi level, and states are counted down to −17 eV. A shell may have gaps between its marks, so its centre is a mean and needn't be a level. Weight in a distant band can pull a mark far out, and the centre too.", "Densities of states are of both spins, and are converged to about 5%, except beside narrow peaks and in dips. Those at the Fermi level are averaged over about 0.1 eV, so beside a steep edge they take in its tail.", "The rest of the states lies in shells that aren't named, such as most elements' outer s, or in no orbital, as between the atoms.", "These states are calculated without spin–orbit coupling, which would split Sn 5p.", "The remaining notes are on the crystal's structure and ground state.", "r²SCAN puts grey tin, the reference for Sn, about 0.1 eV per atom too far below white tin, the metal (against the real difference in Mehl et al., arXiv:2010.07168). So a metal's formation energy can be about 0.1 eV too high for each Sn atom, as our fit to measured intermetallics also finds, with a wide scatter. That changes its energy above the hull only where elemental Sn is a competing phase."], "caution": "The crystal's structure or ground state is in some doubt; see the notes after the results.", "structure": {"cell": {"a": 3.989, "c": 9.542}, "sites": [["Ga", "1a", 0, 0, 0], ["Ga", "1b", 0, 0, 0.5], ["Ga", "4i", 0, 0.5, 0.2274], ["Al", "1c", 0.5, 0.5, 0], ["Sn", "1d", 0.5, 0.5, 0.5]], "relaxed_in": "r²SCAN", "starting_structure": "a calculated one from the Alexandria database"}, "values": {"filled_shells": {"Ga 4s": {"electrons_per_atom": 1.3, "centre_eV": -5.27, "lower_mark_eV": -9.9, "upper_mark_eV": -1.1}, "Ga 4p": {"electrons_per_atom": 1.8, "centre_eV": -4.28, "lower_mark_eV": -9.4, "upper_mark_eV": -0.7}, "Al 3p": {"electrons_per_atom": 1.8, "centre_eV": -4.84, "lower_mark_eV": -9.7, "upper_mark_eV": -0.8}, "Sn 5s": {"electrons_per_atom": 1.4, "centre_eV": -6.62, "lower_mark_eV": -10.5, "upper_mark_eV": -1.8}, "Sn 5p": {"electrons_per_atom": 2.2, "centre_eV": -3.78, "lower_mark_eV": -8.5, "upper_mark_eV": -0.7}}, "states_at_the_fermi_level_per_eV_per_atom": 0.37, "mean_states_per_eV_per_atom_in_ranges_from_the_fermi_level": {"−1.5 to 0 eV": 0.38, "−0.3 to 0 eV": 0.36, "0 to 0.3 eV": 0.37, "0 to 1.5 eV": 0.4}, "shares_at_the_fermi_level_percent": {"Ga 4p": 50, "Ga 4s": 22, "Sn 5p": 12, "Al 3p": 7, "Sn 5s": 2, "the rest": 6}, "states_at_the_fermi_level_per_eV_per_atom_of_its_element": {"Ga 4s": 0.11, "Ga 4p": 0.25, "Al 3p": 0.21, "Sn 5s": 0.069, "Sn 5p": 0.36}}, "ground_state": {"method": "r²SCAN", "program": "our DFT code", "energy_above_hull_meV_per_atom": 167, "magnetic_order": "none"}, "notes_on_the_results": {"notes": ["Within 1.5 eV of the Fermi level the density of states, per eV and atom and averaged over about 0.1 eV, is highest (0.43) at +0.80 eV. Within 1.5 eV of the Fermi level it is lowest (0.36) at −1.45 eV.", "The remaining notes are on the crystal's structure and ground state.", "The crystal's relaxation moved far from the starting structure."]}, "run_times": {"this_property": ["Our DFT code, r²SCAN single point with density of states (8 atoms, 324 k-points, 2,023-point k-mesh for the density of states): 10 s on 16 vCPUs (AMD EPYC)."]}}